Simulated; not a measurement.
{"material": "ZrBi on 4H-SiC(000-1)", "family": "contacts to silicon carbide", "design": {"semiconductor": "4H-SiC", "face": "(000-1)", "contact": "ZrBi"}, "name": "ZrBi on 4H-SiC(000-1)", "semiconductor": "4H-SiC", "semiconductor_face": "(000-1)", "contact": "ZrBi", "contact_structure": "relaxed from COD 8100032", "contact_space_group": "Cmcm", "spin": "none, so any magnetic order is left out", "terminating_element": null, "segregated_element": null, "method": "Periodic cells of alternating semiconductor and contact, each with two interfaces and its own orientation of the contact, which takes the strain. The learned potential PET-MAD chose each cell's endings and arrangement. Our DFT code then relaxed all but the semiconductor's middle in r²SCAN (PAW, 480 eV). A barrier joins r²SCAN's Fermi level to the bulk's HSE06 band edges through the electrostatic potential in that middle, with spin–orbit coupling in the valence edge. It is the named face's, and the interface energy is the mean of that face's and the opposite one's. The interface energy is against the bulk semiconductor and the strained contact, whose strain energy is the learned potential's, at the chemical potentials given, which are in the middle of any range that is left free, and against the pure element for any added atoms. That with no reservoir has each cell at the potentials that favour it least, of those that the two crystals allow. A relaxation has settled once its forces are under 0.12 eV/Å and the next step promises under 0.03 eV, or once they are under 0.35 eV/Å and two steps have gained under 0.03 eV.", "check_against_measurements": {"summary": "This method failed its comparison with measurements on such contacts. Against 8 published barriers of cleanly laid or reacted contacts on bare 6H-SiC, it was 0.39 eV off (root mean square), and 0.18 eV too high on average. Seven more, on oxygen-covered 3C-SiC, were 0.71 eV too low. Over all 15, the difference between two contacts was 0.51 eV off, which is worse than the 0.41 eV of predicting none, and had the right sign in only 12 of 23 pairs that differ by 0.2 eV or more. Most compounds, and interface energies, are unchecked. The calculated gaps are 0.11 to 0.14 eV under the measured ones in Hara's thesis (Kyoto University). So these values are this method's, and aren't known to be a real contact's.", "properties": {}}, "notes": ["with one cell, the barrier is that of the arrangement found, and another search could give a different one", "on this polar face the barrier is rough, as the potential's slope in the semiconductor's middle is followed in a straight line to the face", "every interface is clean and at 0 K; the search lets the outer 3 to 4 Å of each crystal mix, which for a reactive metal can take up most or all of the contact, as that may be only 11 Å thick", "the search is short and can miss the lowest arrangement, and the barriers have no image lowering or band bending", "the k-mesh is shifted to leave out the zone's centre, so states at a band's very edge aren't sampled; a negative barrier means that the Fermi level lies in the band, and its size is rough", "VASP supplied the band edges' small steps from the k-mesh to the true extrema, and the spin–orbit shift", "the search could add or remove outer atoms, so the element that meets the contact needn't be the one that usually ends this face"], "electron_barrier_eV": 1.51, "hole_barrier_eV": 1.62, "hse06_band_gap_eV": 3.14, "interface_energy_J_per_m2": 1.48, "interface_energy_with_no_reservoir_J_per_m2": 1.77, "values_are": "means over the cells", "cells_without_a_result": 0, "barrier_standard_error_eV": 0.27, "barrier_standard_error_is": "from the 0.27 eV by which such a contact's cells usually scatter", "chemical_potentials_against_the_elements_eV": {"Si": -0.36, "C": -0.36, "Zr": -0.48, "Bi": -0.48}, "cells": [{"contact_face": "(001)", "contact_strains_percent": [5.5, -1.7], "area_angstrom2": 65.5, "formula": "C72Bi18Si72Zr23", "electron_barrier_eV": 1.51, "hole_barrier_eV": 1.62, "interface_energy_J_per_m2": 1.48, "rough_electron_barrier_at_the_opposite_face_eV": 0.94, "k_mesh": [4, 4, 1], "largest_force_eV_per_angstrom": 0.058, "relaxation_settled": true, "thickest_mixed_layer_angstrom": 0.0, "contact_atoms": 41, "contact_atoms_over_3.6_angstrom_from_the_semiconductors": 25, "structure_from_the_learned_potential": {"lattice_angstrom": [[6.152, 5.327, 0.0], [-6.152, 5.327, 0.0], [2.554, 1.469, 38.629]], "species": ["Zr", "Zr", "Zr", "Bi", "Bi", "Bi", "Bi", "Bi", "Bi", "Zr", "Zr", "Zr", "Zr", "Zr", "Si", "Si", "Si", "Si", "Si", "Si", "Si", "Si", "C", "C", "C", "C", "C", "C", "C", "C", "Si", "Si", "Si", "Si", "Si", "Si", "Si", "Si", "C", "C", "C", "C", "C", "C", "C", "C", "Si", "Si", "Si", "Si", "Si", "Si", "Si", "Si", "C", "C", "C", "C", "C", "C", "C", "C", "Si", "Si", "Si", "Si", "Si", "Si", "Si", "Si", "C", "C", "C", "C", "C", "C", "C", "C", "Si", "Si", "Si", "Si", "Si", "Si", "Si", "Si", "C", "C", "C", "C", "C", "C", "C", "C", "Si", "Si", "Si", "Si", "Si", "Si", "Si", "Si", "C", "C", "C", "C", "C", "C", "C", "C", "Si", "Si", "Si", "Si", "Si", "Si", "Si", "Si", "C", "C", "C", "C", "C", "C", "C", "C", "Si", "Si", "Si", "Si", "Si", "Si", "Si", "Si", "C", "C", "C", "C", "C", "C", "C", "C", "Si", "Si", "Si", "Si", "Si", "Si", "Si", "Si", "C", "C", "C", "C", "C", "C", "C", "C", "Zr", "Zr", "Zr", "Zr", "Zr", "Zr", "Bi", "Bi", "Bi", "Zr", "Zr", "Zr", "Bi", "Bi", "Bi", "Bi", "Bi", "Bi", "Zr", "Zr", "Zr", "Bi", "Bi", "Bi", "Zr", "Zr", "Zr"], "cartesian_positions_angstrom": [[0.375, 5.356, -16.102], [-3.428, 5.35, -16.084], [4.622, 5.308, -15.811], [2.492, 3.175, -15.314], [0.593, 8.499, -15.31], [-1.525, 2.987, -15.104], [-1.528, 6.156, -13.608], [-5.003, 6.054, -13.576], [1.942, 6.057, -13.589], [-3.142, 3.682, -12.533], [0.079, 3.684, -12.532], [4.618, 6.202, -12.446], [-0.059, 8.781, -12.418], [3.148, 3.458, -12.419], [-3.078, 5.37, -10.407], [0.006, 5.37, -10.407], [-1.535, 2.699, -10.381], [1.556, 7.971, -10.369], [1.524, 2.644, -10.369], [-6.132, 5.316, -10.359], [3.06, 5.316, -10.358], [-1.536, 7.948, -10.307], [4.615, 6.231, -9.803], [0.005, 3.574, -9.797], [-3.077, 3.575, -9.797], [0.009, 8.861, -9.763], [3.07, 3.534, -9.763], [-4.617, 6.215, -9.74], [1.543, 6.214, -9.74], [-1.537, 6.195, -9.725], [4.615, 6.224, -7.89], [0.003, 3.564, -7.886], [-3.076, 3.564, -7.887], [1.538, 6.218, -7.86], [-4.612, 6.218, -7.86], [3.073, 3.548, -7.866], [0.005, 8.875, -7.867], [-1.537, 6.209, -7.851], [3.081, 7.112, -7.268], [4.614, 4.446, -7.27], [-0.004, 1.784, -7.268], [-4.612, 4.439, -7.256], [1.538, 4.44, -7.255], [-1.537, 4.432, -7.254], [-3.076, 7.104, -7.245], [0.001, 7.104, -7.245], [-0.002, 1.78, -5.359], [1.537, 4.44, -5.352], [-4.613, 4.44, -5.352], [-3.076, 7.106, -5.348], [4.614, 4.445, -5.358], [3.078, 7.108, -5.359], [-1.538, 4.438, -5.352], [0.0, 7.106, -5.348], [-4.616, 6.218, -4.727], [3.078, 3.555, -4.725], [-3.076, 3.552, -4.724], [-1.538, 6.215, -4.723], [-0.002, 8.882, -4.725], [4.614, 6.219, -4.728], [0.0, 3.552, -4.724], [1.54, 6.218, -4.727], [-4.614, 6.215, -2.832], [3.076, 3.552, -2.832], [-3.076, 3.552, -2.832], [-1.538, 6.215, -2.832], [0.0, 8.879, -2.832], [4.614, 6.215, -2.832], [0.0, 3.552, -2.832], [1.538, 6.215, -2.832], [-3.076, 5.327, -2.209], [-1.538, 7.991, -2.209], [-1.538, 2.664, -2.209], [0.0, 5.327, -2.209], [1.538, 7.991, -2.209], [0.0, 0.0, -2.209], [1.538, 2.664, -2.209], [3.076, 5.327, -2.209], [-3.076, 5.327, -0.315], [-1.538, 7.991, -0.315], [-1.538, 2.664, -0.315], [0.0, 5.327, -0.315], [1.538, 7.991, -0.315], [0.0, 0.0, -0.315], [1.538, 2.664, -0.315], [3.076, 5.327, -0.315], [-4.614, 6.215, 0.315], [3.076, 3.552, 0.315], [-3.076, 3.552, 0.315], [-1.538, 6.215, 0.315], [0.0, 8.879, 0.315], [4.614, 6.215, 0.315], [0.0, 3.552, 0.315], [1.538, 6.215, 0.315], [-4.614, 6.215, 2.203], [3.076, 3.552, 2.203], [-3.076, 3.552, 2.203], [-1.538, 6.215, 2.203], [0.0, 8.879, 2.203], [4.614, 6.215, 2.203], [0.0, 3.552, 2.203], [1.538, 6.215, 2.203], [0.0, 1.776, 2.826], [1.538, 4.44, 2.826], [-4.614, 4.44, 2.826], [-3.076, 7.103, 2.826], [4.614, 4.44, 2.826], [3.076, 7.103, 2.826], [-1.538, 4.44, 2.826], [0.0, 7.103, 2.826], [-0.0, 1.775, 4.723], [1.541, 4.437, 4.72], [-4.617, 4.443, 4.717], [-3.075, 7.099, 4.724], [4.611, 4.436, 4.72], [3.076, 7.104, 4.72], [-1.534, 4.442, 4.717], [0.0, 7.103, 4.723], [-4.615, 6.213, 5.365], [3.075, 3.545, 5.358], [-3.076, 3.56, 5.34], [-1.537, 6.213, 5.365], [-0.002, 8.881, 5.352], [4.613, 6.21, 5.354], [0.002, 3.554, 5.352], [1.538, 6.211, 5.354], [-3.076, 3.563, 7.213], [-0.002, 3.551, 7.235], [0.001, 8.878, 7.235], [4.609, 6.208, 7.237], [1.542, 6.208, 7.237], [3.075, 3.534, 7.245], [-1.531, 6.218, 7.253], [-4.622, 6.217, 7.253], [-1.554, 2.668, 7.816], [1.553, 7.994, 7.816], [3.076, 5.31, 7.864], [-1.526, 7.987, 7.873], [1.525, 2.659, 7.872], [-0.002, -0.004, 7.881], [0.001, 5.324, 7.882], [-3.076, 5.335, 7.892], [-1.559, 2.658, 9.692], [1.559, 7.985, 9.693], [3.076, 5.23, 9.759], [1.516, 2.686, 9.782], [-1.515, 8.014, 9.782], [6.096, 5.312, 9.786], [0.058, 5.311, 9.788], [-3.076, 5.373, 9.79], [4.591, 6.241, 10.365], [1.562, 6.241, 10.368], [0.056, 8.844, 10.389], [-0.055, 3.516, 10.389], [3.076, 3.487, 10.41], [-3.076, 3.546, 10.418], [-4.636, 6.246, 10.457], [-1.514, 6.246, 10.459], [-4.654, 4.475, 12.03], [-1.499, 4.476, 12.028], [3.08, 6.718, 12.044], [-0.016, 1.794, 12.25], [0.02, 7.121, 12.253], [-3.074, 7.385, 12.31], [4.974, 4.445, 13.429], [1.176, 4.439, 13.428], [-3.075, 3.243, 14.236], [3.064, 5.436, 15.533], [-5.101, 5.244, 15.441], [-1.041, 5.244, 15.438], [-3.081, 7.508, 15.925], [0.826, 7.511, 16.276], [-0.81, 2.196, 16.273], [-3.073, 4.56, 17.667], [1.053, 4.533, 17.725], [5.086, 4.537, 17.658], [3.086, 6.843, 18.549], [1.073, 1.426, 18.579], [-1.079, 6.776, 18.577], [-3.125, 7.863, 20.67], [1.013, 7.984, 20.499], [-0.96, 2.525, 20.648], [-2.938, 4.816, 20.514], [1.018, 4.856, 20.608], [4.996, 4.818, 20.503]]}, "structure_relaxed_in_r2scan": {"lattice_angstrom": [[6.152, 5.327, 0.0], [-6.152, 5.327, 0.0], [2.562, 1.623, 38.654]], "species": ["Zr", "Zr", "Zr", "Bi", "Bi", "Bi", "Bi", "Bi", "Bi", "Zr", "Zr", "Zr", "Zr", "Zr", "Si", "Si", "Si", "Si", "Si", "Si", "Si", "Si", "C", "C", "C", "C", "C", "C", "C", "C", "Si", "Si", "Si", "Si", "Si", "Si", "Si", "Si", "C", "C", "C", "C", "C", "C", "C", "C", "Si", "Si", "Si", "Si", "Si", "Si", "Si", "Si", "C", "C", "C", "C", "C", "C", "C", "C", "Si", "Si", "Si", "Si", "Si", "Si", "Si", "Si", "C", "C", "C", "C", "C", "C", "C", "C", "Si", "Si", "Si", "Si", "Si", "Si", "Si", "Si", "C", "C", "C", "C", "C", "C", "C", "C", "Si", "Si", "Si", "Si", "Si", "Si", "Si", "Si", "C", "C", "C", "C", "C", "C", "C", "C", "Si", "Si", "Si", "Si", "Si", "Si", "Si", "Si", "C", "C", "C", "C", "C", "C", "C", "C", "Si", "Si", "Si", "Si", "Si", "Si", "Si", "Si", "C", "C", "C", "C", "C", "C", "C", "C", "Si", "Si", "Si", "Si", "Si", "Si", "Si", "Si", "C", "C", "C", "C", "C", "C", "C", "C", "Zr", "Zr", "Zr", "Zr", "Zr", "Zr", "Bi", "Bi", "Bi", "Zr", "Zr", "Zr", "Bi", "Bi", "Bi", "Bi", "Bi", "Bi", "Zr", "Zr", "Zr", "Bi", "Bi", "Bi", "Zr", "Zr", "Zr"], "cartesian_positions_angstrom": [[0.384, 5.23, -16.045], [-3.446, 5.236, -16.033], [4.621, 5.262, -15.847], [2.568, 3.069, -15.29], [0.53, 8.395, -15.276], [-1.528, 2.927, -15.023], [-1.53, 6.141, -13.579], [-5.11, 5.971, -13.652], [2.049, 5.963, -13.67], [-3.178, 3.704, -12.551], [0.104, 3.708, -12.547], [4.613, 6.198, -12.391], [-0.084, 8.775, -12.42], [3.16, 3.447, -12.428], [-3.087, 5.39, -10.43], [0.013, 5.391, -10.429], [-1.538, 2.712, -10.406], [1.579, 7.977, -10.382], [1.499, 2.652, -10.381], [-6.128, 5.311, -10.363], [3.053, 5.31, -10.364], [-1.539, 7.968, -10.291], [4.614, 6.229, -9.798], [-0.008, 3.592, -9.784], [-3.068, 3.592, -9.784], [0.019, 8.861, -9.745], [3.057, 3.534, -9.742], [-4.626, 6.226, -9.741], [1.552, 6.226, -9.74], [-1.538, 6.208, -9.731], [4.614, 6.229, -7.888], [-0.003, 3.568, -7.881], [-3.073, 3.568, -7.881], [1.54, 6.223, -7.863], [-4.615, 6.223, -7.863], [3.07, 3.549, -7.856], [0.006, 8.877, -7.858], [-1.538, 6.213, -7.858], [3.08, 7.116, -7.26], [4.614, 4.45, -7.266], [-0.004, 1.788, -7.26], [-4.611, 4.444, -7.252], [1.536, 4.444, -7.251], [-1.538, 4.44, -7.248], [-3.076, 7.105, -7.239], [0.001, 7.105, -7.24], [-0.002, 1.782, -5.357], [1.536, 4.442, -5.351], [-4.612, 4.442, -5.352], [-3.076, 7.106, -5.347], [4.614, 4.446, -5.357], [3.078, 7.11, -5.357], [-1.538, 4.44, -5.35], [0.001, 7.106, -5.347], [-4.616, 6.218, -4.725], [3.077, 3.556, -4.726], [-3.076, 3.554, -4.723], [-1.537, 6.217, -4.722], [-0.001, 8.884, -4.726], [4.614, 6.22, -4.728], [0.0, 3.554, -4.723], [1.54, 6.218, -4.725], [-4.614, 6.215, -2.832], [3.076, 3.552, -2.832], [-3.076, 3.552, -2.832], [-1.538, 6.215, -2.832], [0.0, 8.879, -2.832], [4.614, 6.215, -2.832], [0.0, 3.552, -2.832], [1.538, 6.215, -2.832], [-3.076, 5.327, -2.209], [-1.538, 7.991, -2.209], [-1.538, 2.664, -2.209], [0.0, 5.327, -2.209], [1.538, 7.991, -2.209], [0.0, 0.0, -2.209], [1.538, 2.664, -2.209], [3.076, 5.327, -2.209], [-3.076, 5.327, -0.315], [-1.538, 7.991, -0.315], [-1.538, 2.664, -0.315], [0.0, 5.327, -0.315], [1.538, 7.991, -0.315], [0.0, 0.0, -0.315], [1.538, 2.664, -0.315], [3.076, 5.327, -0.315], [-4.614, 6.215, 0.315], [3.076, 3.552, 0.315], [-3.076, 3.552, 0.315], [-1.538, 6.215, 0.315], [0.0, 8.879, 0.315], [4.614, 6.215, 0.315], [0.0, 3.552, 0.315], [1.538, 6.215, 0.315], [-4.614, 6.215, 2.203], [3.076, 3.552, 2.203], [-3.076, 3.552, 2.203], [-1.538, 6.215, 2.203], [0.0, 8.879, 2.203], [4.614, 6.215, 2.203], [0.0, 3.552, 2.203], [1.538, 6.215, 2.203], [0.0, 1.776, 2.826], [1.538, 4.44, 2.826], [-4.614, 4.44, 2.826], [-3.076, 7.103, 2.826], [4.614, 4.44, 2.826], [3.076, 7.103, 2.826], [-1.538, 4.44, 2.826], [0.0, 7.103, 2.826], [0.001, 1.775, 4.725], [1.539, 4.437, 4.721], [-4.616, 4.443, 4.718], [-3.076, 7.101, 4.725], [4.612, 4.437, 4.721], [3.075, 7.104, 4.722], [-1.536, 4.442, 4.718], [-0.002, 7.103, 4.725], [-4.613, 6.213, 5.359], [3.075, 3.548, 5.352], [-3.076, 3.561, 5.337], [-1.539, 6.213, 5.359], [-0.001, 8.881, 5.348], [4.613, 6.212, 5.349], [0.0, 3.553, 5.348], [1.537, 6.212, 5.35], [-3.077, 3.565, 7.218], [-0.002, 3.552, 7.238], [0.0, 8.88, 7.238], [4.608, 6.209, 7.239], [1.541, 6.209, 7.239], [3.075, 3.538, 7.246], [-1.534, 6.218, 7.254], [-4.619, 6.218, 7.254], [-1.556, 2.67, 7.816], [1.554, 7.996, 7.816], [3.075, 5.315, 7.86], [-1.528, 7.987, 7.865], [1.527, 2.659, 7.864], [0.0, 0.0, 7.874], [-0.002, 5.327, 7.874], [-3.076, 5.332, 7.894], [-1.551, 2.658, 9.689], [1.55, 7.984, 9.689], [3.074, 5.248, 9.756], [1.52, 2.692, 9.772], [-1.522, 8.02, 9.772], [6.107, 5.316, 9.778], [0.042, 5.315, 9.778], [-3.077, 5.373, 9.802], [4.601, 6.241, 10.355], [1.548, 6.24, 10.354], [0.048, 8.849, 10.365], [-0.051, 3.521, 10.367], [3.075, 3.507, 10.386], [-3.076, 3.538, 10.431], [-4.628, 6.243, 10.45], [-1.526, 6.243, 10.449], [-4.682, 4.458, 12.03], [-1.472, 4.463, 12.034], [3.074, 6.782, 12.031], [-0.039, 1.801, 12.205], [0.039, 7.127, 12.203], [-3.077, 7.383, 12.254], [5.02, 4.443, 13.51], [1.133, 4.445, 13.513], [-3.069, 3.267, 14.239], [3.08, 5.42, 15.578], [-5.096, 5.268, 15.488], [-1.043, 5.27, 15.498], [-3.078, 7.5, 16.103], [0.887, 7.513, 16.363], [-0.861, 2.197, 16.367], [-3.062, 4.545, 17.724], [1.059, 4.556, 17.787], [5.107, 4.546, 17.704], [3.108, 6.814, 18.62], [1.058, 1.418, 18.639], [-1.072, 6.763, 18.633], [-3.096, 7.86, 20.673], [1.023, 7.934, 20.526], [-0.992, 2.517, 20.662], [-2.997, 4.796, 20.568], [1.006, 4.801, 20.665], [5.063, 4.781, 20.554]]}}], "notes_on_the_results": {"notes": ["the search could add or remove atoms at the chemical potentials given, as if from a reservoir, and the interface energy includes what that gained; had the two crystals been their only source, with pure elements left over, the same cells would give 1.77 J/m², or less if those elements reacted in turn"]}, "run_times": ["structure search with the learned potential PET-MAD (185 atoms): 1,290 s on 16 vCPUs (AMD EPYC).", "r²SCAN relaxation in our DFT code (185 atoms): 141 s on 16 vCPUs (AMD EPYC).", "r²SCAN single point in our DFT code (185 atoms): 522 s on 16 vCPUs (AMD EPYC)."]}